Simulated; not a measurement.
{"formula": "AgGeF6", "space_group": "P-1", "property": "band gap", "method": {"name": "HSE06, without phonons or spin–orbit coupling", "program": "dft", "known_error": "We have no test on such magnets, and in our tests on 44 magnetic insulators of 3d metals HSE06 missed the measured gap by 0.7 eV on average."}, "notes": ["Whether the gap is direct is judged in the zone of the magnetic cell, which is twice as large as the crystal's primitive cell and folds its bands.", "The remaining notes are on the crystal's structure and ground state.", "r²SCAN can choose the wrong magnetic order, or give one to a crystal that really has none."], "values": {"band_gap_eV": 3.06, "gap_type": "indirect", "least_direct_gap_eV": 3.12, "sizes_of_the_largest_moments_within_atomic_spheres_μB": {"Ag": 0.67}}, "structure": {"cell": {"a": 4.942, "b": 5.149, "c": 5.339, "alpha": 65.15, "beta": 89.24, "gamma": 60.14}, "sites": [["Ag", "1a", 0, 0, 0], ["Ge", "1f", 0.5, 0, 0.5], ["F", "2i", 0.1286, 0.1491, 0.2681], ["F", "2i", 0.2654, 0.1597, 0.7273], ["F", "2i", 0.4513, 0.398, 0.2927]], "relaxed_in": "r²SCAN", "starting_structure": "a calculated one, made by putting other elements into a structure from the Materials Project or the Crystallography Open Database and relaxing it with the learned potential PET-OMat"}, "ground_state": {"method": "r²SCAN", "program": "dft", "energy_above_hull_meV_per_atom": 0, "band_gap_eV": 1.16, "magnetic_order": "antiferromagnetic"}, "run_times": {"this_property": ["HSE06 single point with band energies (16 atoms, 40 k-points, bands at 6 k-points, spin-polarised): 47 s on 16 vCPUs (AMD EPYC)."]}}